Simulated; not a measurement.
{"formula": "TaRuGa", "space_group": "P-62m", "property": "optical response and colour of a metal", "method": {"name": "r²SCAN", "program": "dft", "known_error": "In our tests on 21 metals, its reflectance near 633 nm missed the measured one by 4 percentage points in the median, but by 19 to 28 in copper, TiN and AuAl₂, and in an earlier test by 38 in VN."}, "notes": ["The spectrum is that of independent particles, without local fields or spin–orbit coupling. The free electrons' damping isn't calculated, but taken as 0.1 eV. The transitions between bands are smeared by 0.1 eV, and their lifetimes, which would smooth peaks and dips, are left out.", "A reflectance is a flat surface's at normal incidence, and the colour is that of its mirror reflection in daylight. They and ε are means over polarisations. The film is free-standing and has that mean ε, and the sunlight is AM1.5G. The sphere is far smaller than the wavelength, and a value for a range is a mean over photon energy.", "The lowest plasmon is taken as the first energy at which ε₁ rises through zero with an ε₂ under 2, or under 5 if that zero is sharp. The strongest peak of energy loss can lie far higher. Over 8 eV ε₁ often grazes zero, so the plasmon can be many eV wide, and another zero could have counted. Its energy hasn't been tested against measurement."], "values": {"unscreened_plasma_energy_of_free_electrons_eV": 2.03, "least_unscreened_plasma_energy_over_polarisations_eV": 1.75, "polarisation_of_plasmon_and_onset": "across c", "lowest_plasmon_eV": 21.65, "interband_onset_eV": null, "reflectance_percent": {"450 nm": 54, "550 nm": 59, "633 nm": 56, "650 nm": 56}, "permittivity_at_633_nm": {"ε1": 25, "ε2": 30}, "interband_ε2": {"0.5 eV": 20, "0.75 eV": 13, "1 eV": 16, "1.25 eV": 17, "1.5 eV": 20, "2 eV": 31, "3 eV": 24, "5 eV": 14}, "colour_CIELAB": {"L*": 81, "a*": -3, "b*": 3, "C*": 4}, "sunlight_absorbed_by_an_opaque_piece_percent": 46, "daylight_through_a_10_nm_film_percent": 11, "width_of_hyperbolic_range_eV": 0.0, "absorption_of_a_small_sphere_in_water_um2_per_um3": {"400 to 700 nm": 7.6, "700 to 1350 nm": 2.0}, "mean_interband_ε2_from_800_to_2500_nm": 17}, "structure": {"cell": {"a": 7.236, "c": 3.055}, "sites": [["Ta", "3f", 0.3766, 0, 0], ["Ru", "1a", 0, 0, 0], ["Ru", "2d", "1/3", "2/3", 0.5], ["Ga", "3g", 0.7141, 0, 0.5]], "relaxed_in": "r²SCAN", "starting_structure": "a calculated one from the Alexandria database"}, "ground_state": {"method": "r²SCAN", "program": "dft", "energy_above_hull_meV_per_atom": 119, "magnetic_order": "none"}, "notes_on_the_results": {"notes": ["The free electrons' plasma energy is 2.03 eV (2.1 across c and 1.8 along c). The plasmon is given for light polarised across c, where the crystal conducts best. That polarisation's ε₁ first rises through zero at 0.29 eV, but with an ε₂ of 47 that is too damped to count as a plasmon. The lowest zero that is sharp, or has little loss, is the plasmon at 21.65 eV.", "Up to 8 eV, the mean ε₂ of the transitions between bands has a local peak of 36 at 2.2 eV. For light polarised across c, the ε₂ of the transitions between bands is already over 1 at 0.3 eV, the lowest energy that is looked at, so no onset is given. A clear window, in which it stays under 1 just above the plasmon, is looked for only where the plasmon lies under 5 eV.", "At 633 nm, depending on the polarisation, it reflects 57% across c and 54% along c, a contrast of 3 points.", "The absorption of a small sphere of it in water has no strong, clear peak between 0.5 and 5 eV, but rises to 37 μm² per μm³ by 5 eV. The sphere's plasmon needs ε₁ near −3.5 and a small ε₂.", "From 4.16 eV to 4.47 eV, ε₁ is negative for one polarisation and positive for another, and that is the widest of several such stretches. But to count as hyperbolic it has to be larger in size than ε₂ in both, and no such range is 0.05 eV wide. Within that stretch it comes nearest at 4.43 eV, where ε is −1.3 + 20i across c and 1.3 + 21i along c."]}, "run_times": {"this_property": ["r²SCAN single point with independent-particle optics (9 atoms, 504 k-points, 137 bands, k·p interpolation between the k-points): 90 s on 4 vCPUs (Intel Xeon)."]}}